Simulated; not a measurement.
{"formula": "MgNi2O4", "space_group": "P-1", "property": "electric field gradients and quadrupole couplings", "method": {"name": "r²SCAN+U (U = 2.4 eV on Ni)", "program": "our DFT code", "known_error": "In our tests on 74 crystals, none a known magnet or with a U, 83 quadrupole couplings lay typically 10% from the measured ones, but small ones can be far off, and in four salts with nearly degenerate d orbitals Fe's Mössbauer splittings were mostly 1.6 to 3 times too large."}, "notes": ["The gradients are for atoms at rest. Vzz is the tensor's principal value of largest size. A coupling is the size of eQVzz/h, for the isotope's tabulated quadrupole moment Q (Stone, IAEA, INDC(NDS)-0833, 2021). A site's number counts its element's sites in the structure's order.", "The gradients are those of the magnetic state, whose order, uneven filling of the orbitals or slight distortion can give a site a gradient or an asymmetry that the structure's symmetry forbids. Where it makes a site's atoms differ, the largest is given. An NQR line leaves out the hyperfine field of that order, which would split it.", "The remaining notes are on the crystal's structure and ground state.", "In our tests on oxides of divalent Mn or Ni, the gap in r²SCAN with a U was mostly too narrow, by up to 1.8 eV.", "r²SCAN+U can choose the wrong magnetic order, or give one to a crystal that really has none."], "caution": "Some of these results are doubtful; see the notes after them.", "values": {"sites": {"Mg": {"Vzz_1e21_V_per_m2": 0.75, "asymmetry": 0.54, "Vzz_axis": "at 57° to its shortest bond (to O)", "isotope": "25Mg", "quadrupole_coupling_size_MHz": 3.62, "highest_NQR_line_MHz": 1.03}, "Ni1": {"Vzz_1e21_V_per_m2": 3.66, "asymmetry": 0.5, "isotope": "61Ni", "quadrupole_coupling_size_MHz": 14.3, "highest_NQR_line_MHz": 7.46}, "Ni2": {"Vzz_1e21_V_per_m2": -4.34, "asymmetry": 0.42, "isotope": "61Ni", "quadrupole_coupling_size_MHz": 17.0, "highest_NQR_line_MHz": 8.74}, "O1": {"Vzz_1e21_V_per_m2": 9.03, "asymmetry": 0.63, "isotope": "17O", "quadrupole_coupling_size_MHz": 5.59, "highest_NQR_line_MHz": 1.57}, "O2": {"Vzz_1e21_V_per_m2": -5.6, "asymmetry": 0.49, "isotope": "17O", "quadrupole_coupling_size_MHz": 3.47, "highest_NQR_line_MHz": 0.997}, "O3": {"Vzz_1e21_V_per_m2": -3.11, "asymmetry": 0.18, "isotope": "17O", "quadrupole_coupling_size_MHz": 1.92, "highest_NQR_line_MHz": 0.573}, "O4": {"Vzz_1e21_V_per_m2": 26.3, "asymmetry": 0.4, "isotope": "17O", "quadrupole_coupling_size_MHz": 16.3, "highest_NQR_line_MHz": 4.74}}}, "structure": {"cell": {"a": 2.941, "b": 6.785, "c": 7.42, "alpha": 71.87, "beta": 88.53, "gamma": 78.7}, "sites": [["Mg", "2i", 0.1931, 0.0945, 0.1402], ["Ni", "2i", 0.0814, 0.3646, 0.7718], ["Ni", "2i", 0.3632, 0.8069, 0.5485], ["O", "2i", 0.0473, 0.3227, 0.2795], ["O", "2i", 0.2623, 0.0378, 0.6449], ["O", "2i", 0.343, 0.8026, 0.0597], ["O", "2i", 0.4414, 0.5995, 0.4271]], "relaxed_in": "r²SCAN+U (U = 2.4 eV on Ni)", "starting_structure": "a calculated one from the Alexandria database"}, "ground_state": {"method": "r²SCAN+U", "program": "our DFT code", "energy_above_hull_meV_per_atom": 125, "magnetic_order": "antiferromagnetic"}, "notes_on_the_results": {"notes": ["The gradient at Ni1 and Ni2 is less sure than the known error says. In our repeats of gradients over 0.3 × 10²¹ V/m² that passed our other checks, our DFT code's and VASP's sizes differed by over a quarter at 17 of 48 sites of Ni and 12 of 44 of Ir, against 4% of all others.", "The remaining notes are on the crystal's structure and ground state.", "Another structure of this formula, one from our own calculations in space group Imma, lies 121 meV per atom below the crystal.", "The electrons with a U may settle in several states, and this is the lowest that a search found in this cell."]}, "run_times": {"this_property": ["Our DFT code, r²SCAN+U single point with electric field gradients (28 atoms, 160 k-points, spin-polarised): 89 s on 16 vCPUs (AMD EPYC)."]}}